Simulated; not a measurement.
{"formula": "Cu5Si", "space_group": "P-62m", "property": "electron–phonon coupling and superconductivity", "method": {"name": "Harmonic phonons and their coupling to the electrons by linear response in r²SCAN, without spin–orbit coupling, and then the isotropic Eliashberg equations, with an assumed μ* of 0.13, the conventional value (arXiv:cond-mat/9604124), which we take at the phonons' root mean square energy", "program": "dft", "known_error": "In our tests on 39 superconductors it gave 0.3 to 5.5 times the measured transition temperature, and typically 1.3 times, on 20 its λ was typically 1.5 times the value inferred from experiment, and a few metals that hardly superconduct, or don't, got transitions of up to 12 K."}, "notes": ["The mesh of phonons stands for a supercell 12 Å wide. The electrons' smearing of 0.4 eV, with which the phonons were calculated, can hide a weak charge-density wave. For the sums over the Fermi surface, the phonons and their coupling were interpolated onto a much denser mesh.", "A transition temperature of zero means that none was found down to 0.1 K."], "caution": "Some of these results are doubtful; see the notes after them.", "values": {"electron_phonon_coupling_lambda": 0.33, "lambda_by_the_element_that_moves": {"Cu": 0.27, "Si": 0.06}, "three_lowest_branches_share_of_lambda_percent": 34, "most_strongly_coupled_share_of_the_zone_that_gives_half_of_lambda_percent": 37, "superconducting_temperature_K": 0.0, "superconducting_temperature_at_other_mu_star_K": {"0.10": 0.17, "0.16": 0}, "superconducting_temperature_anisotropic_K": 0.0, "sommerfeld_coefficient_with_phonon_enhancement_mJ_per_K2_per_mol_of_formula_units": 5.8, "states_of_both_spins_at_fermi_level_per_eV_per_atom": 0.31, "plasma_energy_eV": 7.2, "root_mean_square_fermi_speed_1e6_m_per_s": 0.86, "coupling_weighted_logarithmic_mean_phonon_energy_meV": 17, "coupling_weighted_root_mean_square_phonon_energy_meV": 22, "lambda_times_mean_square_phonon_energy_meV2": 160, "phonon_energy_below_which_half_of_lambda_lies_meV": 17, "highest_phonon_energy_meV": 37}, "structure": {"cell": {"a": 4.401, "c": 4.119}, "sites": [["Cu", "2c", "1/3", "2/3", 0], ["Cu", "3g", 0.3264, 0, 0.5], ["Si", "1a", 0, 0, 0]], "relaxed_in": "r²SCAN", "starting_structure": "a calculated one from the Alexandria database"}, "ground_state": {"method": "r²SCAN", "program": "dft", "energy_above_hull_meV_per_atom": 15, "magnetic_order": "none"}, "notes_on_the_results": {"notes": ["With an eighth of the points on the mesh for the Fermi surface, λ comes out 1% lower. The full mesh's density of states is within 3% of the converged one. The phonons' own mesh wasn't refined. The phonons were calculated directly at none of the wavevectors that would double the primitive cell, so an instability there could be missed."]}, "run_times": {"this_property": ["r²SCAN single point, 2 runs (6 atoms): 7 s (150 k-points) and 17 s (1,452 k-points) on 4 vCPUs (Intel Xeon).", "r²SCAN relaxation (6 atoms, 9×9×9 k-mesh, 6 steps): 15 s on 4 vCPUs (Intel Xeon).", "r²SCAN DFPT electron–phonon coupling with its ground state, Boltzmann resistivity and Eliashberg equations (6 atoms, 9×9×9 k-mesh, 3×3×3 q-mesh, 20×20×20 fine k- and q-mesh): 16 min on 60 vCPUs (Intel Xeon).", "Together these used 16 vCPU-hours."]}}